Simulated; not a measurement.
{"formula": "CaNiGeSi2", "space_group": "I4mm", "property": "optical response and colour of a metal", "method": {"name": "r²SCAN", "program": "dft", "known_error": "In our tests on 21 metals, its reflectance near 633 nm missed the measured one by 4 percentage points in the median, but by 19 to 28 in copper, TiN and AuAl₂, and in an earlier test by 38 in VN."}, "notes": ["The spectrum is that of independent particles, without local fields or spin–orbit coupling. The free electrons' damping isn't calculated, but taken as 0.1 eV. The transitions between bands are smeared by 0.1 eV, and their lifetimes, which would smooth peaks and dips, are left out.", "A reflectance is a flat surface's at normal incidence, and the colour is that of its mirror reflection in daylight. They and ε are means over polarisations. The film is free-standing and has that mean ε, and the sunlight is AM1.5G. The sphere is far smaller than the wavelength, and a value for a range is a mean over photon energy. The dip is the lowest clear local minimum from 390 to 750 nm, and its place is only rough.", "The lowest plasmon is taken as the first energy at which ε₁ rises through zero with an ε₂ under 2, or under 5 if that zero is sharp. The strongest peak of energy loss can lie far higher. Over 8 eV ε₁ often grazes zero, so the plasmon can be many eV wide, and another zero could have counted. Its energy hasn't been tested against measurement."], "values": {"unscreened_plasma_energy_of_free_electrons_eV": 4.57, "least_unscreened_plasma_energy_over_polarisations_eV": 3.75, "polarisation_of_plasmon_and_onset": "across c", "lowest_plasmon_eV": 16.37, "interband_onset_eV": null, "reflectance_percent": {"450 nm": 57, "550 nm": 53, "633 nm": 51, "650 nm": 52}, "permittivity_at_633_nm": {"ε1": 4.1, "ε2": 19}, "dip_in_reflectance": {"wavelength_nm": 600, "reflectance_percent": 51}, "interband_ε2": {"0.5 eV": 77, "0.75 eV": 46, "1 eV": 37, "1.25 eV": 25, "1.5 eV": 17, "2 eV": 19, "3 eV": 19, "5 eV": 9.8}, "colour_CIELAB": {"L*": 78, "a*": -1, "b*": -4, "C*": 4}, "sunlight_absorbed_by_an_opaque_piece_percent": 41, "daylight_through_a_10_nm_film_percent": 21, "width_of_hyperbolic_range_eV": 0.0, "absorption_of_a_small_sphere_in_water_um2_per_um3": {"400 to 700 nm": 12, "700 to 1350 nm": 5.2}, "mean_interband_ε2_from_800_to_2500_nm": 38}, "structure": {"cell": {"a": 4.105, "c": 9.839}, "sites": [["Ca", "2a", 0, 0, 0], ["Ni", "2a", 0, 0, 0.3481], ["Ge", "2a", 0, 0, 0.586], ["Si", "4b", 0, 0.5, 0.2484]], "relaxed_in": "r²SCAN", "starting_structure": "a calculated one from the Open Quantum Materials Database"}, "ground_state": {"method": "r²SCAN", "program": "dft", "energy_above_hull_meV_per_atom": 66, "magnetic_order": "none"}, "notes_on_the_results": {"notes": ["The free electrons' plasma energy is 4.57 eV (4.9 across c and 3.8 along c). The plasmon is given for light polarised across c, where the crystal conducts best. That polarisation's ε₁ first rises through zero at 1.99 eV, but with an ε₂ of 18 that is too damped to count as a plasmon. The lowest zero that is sharp, or has little loss, is the plasmon at 16.37 eV.", "Up to 8 eV, the mean ε₂ of the transitions between bands has local peaks of 77 at 0.5 eV and 24 at 2.4 eV. For light polarised across c, the ε₂ of the transitions between bands is already over 1 at 0.3 eV, the lowest energy that is looked at, so no onset is given. A clear window, in which it stays under 1 just above the plasmon, is looked for only where the plasmon lies under 5 eV.", "At 633 nm, by axis, ε is −0.50 + 18i across c and 13 + 20i along c. Depending on the polarisation, it reflects 53% across c and 48% along c, a contrast of 5 points.", "The absorption of a small sphere of it in water has no strong, clear peak between 0.5 and 5 eV, but rises to 54 μm² per μm³ by 5 eV. The sphere's plasmon needs ε₁ near −3.5 and a small ε₂.", "From 0.83 eV to 1.99 eV, ε₁ is negative for one polarisation and positive for another, and that is the widest of several such stretches. But to count as hyperbolic it has to be larger in size than ε₂ in both, and no such range is 0.05 eV wide. Within that stretch it comes nearest at 1.34 eV, where ε is −18 + 26i across c and 9.0 + 13i along c."]}, "run_times": {"this_property": ["r²SCAN single point with independent-particle optics (5 atoms, 864 k-points, 62 bands, k·p interpolation between the k-points): 44 s on 4 vCPUs (AMD EPYC)."]}}